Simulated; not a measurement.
{"series": "Permittivity and gap: perovskite AZrO₃, as a (110) film at 0% biaxial strain", "what_changes": "A", "about": "These values are gathered from the members' own records, and the series may have further members that aren't given here. A pair of members is compared in the methods that have both. The methods disagree on it if two put it in opposite orders, each by more than any stated margin, and it's otherwise too close to tell if one is within that margin. Signs are counted likewise. A percentage is null where the mean size is within the margin. Agreement between methods doesn't show that they're right.", "quantities": [{"quantity": "1000 over the static permittivity normal to the film", "methods_and_checks": ["DFT in VASP at 0 K, in small ordered cells, from structures that the learned potential PET-MAD proposed. Each functional has its own relaxations. A ferroelectric cell's permittivity is that of one frozen domain. So a dopant or strain that makes it more polar can lower it here, and yet raise it at room temperature, by bringing the Curie point nearer. No such permittivity has a check against measurements. Of the checks against measurements that bear on such cells, r²SCAN+rVV10 passed 2 and missed 1, as the members' records say."], "members": [{"member": "Ba", "note": "Its own record lists a doubt.", "r²SCAN+rVV10": 20.5, "PBEsol": 18.6, "LDA": 21.0}, {"member": "Ca", "r²SCAN+rVV10": 22.7, "PBEsol": 19.3, "LDA": 21.0}, {"member": "Sr", "r²SCAN+rVV10": 28.5, "PBEsol": 25.8, "LDA": 29.2}], "agreement": {"margin": 0.4, "all methods": {"on_each_member's_sign": {"agree": 3, "disagree": 0}, "on_each_pair's_order": {"agree": 2, "disagree": 0, "too_close_to_tell": 1}}, "PBEsol against r²SCAN+rVV10": {"on_each_member's_sign": {"agree": 3, "disagree": 0}, "on_each_pair's_order": {"agree": 3, "disagree": 0}, "mean_difference": -2.67, "mean_absolute_difference_as_percent_of_the_mean_size": 11.2, "mean_absolute_difference_in_changes_between_members_as_percent_of_their_mean_size": 18.8}, "LDA against r²SCAN+rVV10": {"on_each_member's_sign": {"agree": 3, "disagree": 0}, "on_each_pair's_order": {"agree": 2, "disagree": 0, "too_close_to_tell": 1}, "mean_difference": -0.167, "mean_absolute_difference_as_percent_of_the_mean_size": 4.0, "mean_absolute_difference_in_changes_between_members_as_percent_of_their_mean_size": 30.0}}}, {"quantity": "1000 over the mean static permittivity", "methods_and_checks": ["DFT in VASP at 0 K, in small ordered cells, from structures that the learned potential PET-MAD proposed. Each functional has its own relaxations. A ferroelectric cell's permittivity is that of one frozen domain. So a dopant or strain that makes it more polar can lower it here, and yet raise it at room temperature, by bringing the Curie point nearer. No such permittivity has a check against measurements. Of the checks against measurements that bear on such cells, r²SCAN+rVV10 passed 2 and missed 1, as the members' records say."], "members": [{"member": "Ba", "note": "Its own record lists a doubt.", "r²SCAN+rVV10": 20.4, "PBEsol": 17.9, "LDA": 20.0}, {"member": "Ca", "r²SCAN+rVV10": 26.0, "PBEsol": 22.9, "LDA": 25.1}, {"member": "Sr", "r²SCAN+rVV10": 29.0, "PBEsol": 26.5, "LDA": 29.9}], "agreement": {"margin": 0.4, "all methods": {"on_each_member's_sign": {"agree": 3, "disagree": 0}, "on_each_pair's_order": {"agree": 3, "disagree": 0}}, "PBEsol against r²SCAN+rVV10": {"on_each_member's_sign": {"agree": 3, "disagree": 0}, "on_each_pair's_order": {"agree": 3, "disagree": 0}, "mean_difference": -2.7, "mean_absolute_difference_as_percent_of_the_mean_size": 10.7, "mean_absolute_difference_in_changes_between_members_as_percent_of_their_mean_size": 7.0}, "LDA against r²SCAN+rVV10": {"on_each_member's_sign": {"agree": 3, "disagree": 0}, "on_each_pair's_order": {"agree": 3, "disagree": 0}, "mean_difference": -0.133, "mean_absolute_difference_as_percent_of_the_mean_size": 2.9, "mean_absolute_difference_in_changes_between_members_as_percent_of_their_mean_size": 20.9}}}, {"quantity": "the permittivity between fields of ±1 MV/cm normal to the film", "methods_and_checks": ["DFT in VASP at 0 K, in small ordered cells, from structures that the learned potential PET-MAD proposed. Each functional has its own relaxations. For such cells it has no check against measurements."], "members": [{"member": "Ba", "note": "Its own record lists a doubt.", "r²SCAN+rVV10": 50.1, "PBEsol": 54.9, "LDA": 48.1}, {"member": "Ca", "r²SCAN+rVV10": 44.1, "PBEsol": 51.5, "LDA": 48.8}, {"member": "Sr", "r²SCAN+rVV10": 35.2, "PBEsol": 38.5, "LDA": 34.2}], "agreement": {"margin": 1.4, "all methods": {"on_each_member's_sign": {"agree": 3, "disagree": 0}, "on_each_pair's_order": {"agree": 2, "disagree": 0, "too_close_to_tell": 1}}, "PBEsol against r²SCAN+rVV10": {"on_each_member's_sign": {"agree": 3, "disagree": 0}, "on_each_pair's_order": {"agree": 3, "disagree": 0}, "mean_difference": 5.17, "mean_absolute_difference_as_percent_of_the_mean_size": 12.0, "mean_absolute_difference_in_changes_between_members_as_percent_of_their_mean_size": 27.5}, "LDA against r²SCAN+rVV10": {"on_each_member's_sign": {"agree": 3, "disagree": 0}, "on_each_pair's_order": {"agree": 2, "disagree": 0, "too_close_to_tell": 1}, "mean_difference": 0.567, "mean_absolute_difference_as_percent_of_the_mean_size": 6.0, "mean_absolute_difference_in_changes_between_members_as_percent_of_their_mean_size": 45.0}}}, {"quantity": "the gap, in eV", "methods_and_checks": ["DFT in VASP at 0 K, in small ordered cells, from structures that the learned potential PET-MAD proposed. Each functional has its own relaxations, but for the hybrids and any G₀W₀, which are on the r²SCAN+rVV10 structures. Of the checks against measurements that bear on such cells, HSE06 passed 1 and missed none, as the members' records say."], "members": [{"member": "Ba", "note": "Its own record lists a doubt.", "r²SCAN+rVV10": 3.74, "PBEsol": 3.25, "LDA": 3.28, "HSE06": 4.75, "dielectric-dependent hybrid": 5.07}, {"member": "Ca", "r²SCAN+rVV10": 4.53, "PBEsol": 3.96, "LDA": 3.99, "HSE06": 5.63, "dielectric-dependent hybrid": 6.04}, {"member": "Sr", "r²SCAN+rVV10": 4.29, "PBEsol": 3.75, "LDA": 3.79, "HSE06": 5.35, "dielectric-dependent hybrid": 5.77}], "agreement": {"margin": 0.02, "all methods": {"on_each_member's_sign": {"agree": 3, "disagree": 0}, "on_each_pair's_order": {"agree": 3, "disagree": 0}}, "PBEsol against r²SCAN+rVV10": {"on_each_member's_sign": {"agree": 3, "disagree": 0}, "on_each_pair's_order": {"agree": 3, "disagree": 0}, "mean_difference": -0.533, "mean_absolute_difference_as_percent_of_the_mean_size": 12.7, "mean_absolute_difference_in_changes_between_members_as_percent_of_their_mean_size": 10.1}, "LDA against r²SCAN+rVV10": {"on_each_member's_sign": {"agree": 3, "disagree": 0}, "on_each_pair's_order": {"agree": 3, "disagree": 0}, "mean_difference": -0.5, "mean_absolute_difference_as_percent_of_the_mean_size": 11.9, "mean_absolute_difference_in_changes_between_members_as_percent_of_their_mean_size": 10.1}, "HSE06 against r²SCAN+rVV10": {"on_each_member's_sign": {"agree": 3, "disagree": 0}, "on_each_pair's_order": {"agree": 3, "disagree": 0}, "mean_difference": 1.06, "mean_absolute_difference_as_percent_of_the_mean_size": 25.2, "mean_absolute_difference_in_changes_between_members_as_percent_of_their_mean_size": 11.4}, "dielectric-dependent hybrid against r²SCAN+rVV10": {"on_each_member's_sign": {"agree": 3, "disagree": 0}, "on_each_pair's_order": {"agree": 3, "disagree": 0}, "mean_difference": 1.44, "mean_absolute_difference_as_percent_of_the_mean_size": 34.4, "mean_absolute_difference_in_changes_between_members_as_percent_of_their_mean_size": 22.8}}}]}